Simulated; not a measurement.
{"subject": "Segregation of O as an interstitial to the coincidence interface of IrAl(110) with O-terminated α-quartz SiO2(0001)", "series": ["Guests as interstitials at the coincidence interface of IrAl(110) with O-terminated α-quartz SiO2(0001), in which the guest changes", "O as an interstitial at the interfaces of IrAl (CsCl type), in which the other material or the faces that meet changes"], "method": "Plane-wave PAW r²SCAN, at a cutoff of 570 eV, with no spin–orbit coupling, zero-point energy or entropy. The periodic cell has 228 sites and one guest for every 1.27 nm² of the interface, 8.5 Å from its images. Its size is fixed, and its second interface, whose atoms are held, is 12.9 Å away across the IrAl. The learned potential PET-MAD proposed forms at the interface from 66 starts, and from more in a second search. r²SCAN relaxed 10 of those forms, mostly the likeliest to be lowest. The perfect crystal, in a cell of 128 sites, was searched likewise. One of the forms at the interface came instead from our search for this guest's hops. The potential also started the guest on the host's sites, with that atom pushed into a hole or onto the face, and in further holes. Forms that DFT found lower from those are included. Throughout, the perfect crystal included, the guest is an added atom. It may prefer another sort of site, which isn't compared here. A guest beside a vacancy wasn't tried, and a large one may lie lower there. Nor was it tried on the sites of the SiO2 or inside that, where it may lie lower. Relaxations ran to 0.015 eV/Å, looser than the program's default, on 3 k-points with a Gaussian smearing of 0.25 eV. Each energy is a single point on 19 k-points, at a smearing of 0.15 eV, with a search for lower electronic states, extrapolated to no smearing. In those the program solves a few k-points and interpolates to the rest, which isn't its default, and the search's trials take a coarser mesh. The other cells' meshes are about as dense. The other methods are such single points on r²SCAN's lowest structures, scaled to their own volume of IrAl: PBEsol (510 eV, lengths × 0.9984) and RPBE (510 eV, lengths × 1.0128). Neighbours are an element's atoms up to 1.25 times as far as its nearest. A segregation energy is a form's energy less that of the guest's lowest form in the perfect crystal, so a negative one means that the interface binds it. The perfect crystal's lowest form was also relaxed in r²SCAN in a cell of 432 sites. That changes its lowest energy by -0.19 eV in r²SCAN, and the segregation energies count from there. PBEsol and RPBE take r²SCAN's change. Whether the guest would dissolve or precipitate isn't tested.", "known_errors": "In our tests on 6 cases at interfaces, twice the area moved the lowest segregation energy by 0.04 eV on average (8% of the mean size, and at most 0.11 eV), and the change in the work of separation by 0.07 eV on average (8% of the mean size, and at most 0.18 eV). Harder searches on other potentials found a form over 0.05 eV lower, in the bulk or at the interface, in none of 20 random cases, and on the faces in 4 of 20. None of those tests had a compound wire or SiO2. An added guest in a conducting compound has many forms. Perfect IrAl is barely stable against vacancies, and in r²SCAN slightly unstable. ", "lab_check": "Too few measurements could be compared to pass or fail our segregation energies at interfaces. Against the only one, a loosely measured enthalpy at Al's interface with Al₂O₃, r²SCAN bound the guest too weakly, by 57% of the measured size.", "clean_interface": {"method": "r²SCAN", "surface_cells_of_wire_and_partner": [10, 6], "angle_between_their_shortest_lattice_vectors_deg": 0.0, "wire_strain_percent": 0, "partner_principal_strains_percent": [1.4, -0.6], "wire_thickness_A": 12.9, "partner_thickness_A": 11.5, "wire_atoms_in_a_full_layer": 20, "wire_atoms_added_at_the_interface": 6, "wires_outer_layers": [{"atoms": 6, "spacing_from_the_partners_first_layer_A": 0.51}, {"atoms": 20, "spacing_from_the_partners_first_layer_A": 2.4}], "pairs_across_the_interface": {"Al-O": {"shortest_A": 1.7, "within_2.24_A": {"pairs_per_nm2": 14.2, "mean_A": 1.84}}, "Al-Si": {"shortest_A": 3.0}, "Ir-O": {"shortest_A": 3.05}, "Ir-Si": {"shortest_A": 4.02}}, "work_of_separation_J_m2": 6.38, "parted_face": "The faces keep the interface's own arrangement or number of atoms, so they aren't both perfect.", "work_of_adhesion_against_a_perfect_face_J_m2": 5.23, "work_of_parting_one_layer_within_the_wire_J_m2": 3.75, "bonds_that_the_partners_bare_face_formed_A": {"O-O": [1.61, 1.61, 1.61, 1.61, 1.62, 1.62]}, "partner": "Every layer of it has distorted, by 0.19 to 1.0 Å.", "found_by": "learned potentials' searches over translations and the number of the wire's formula units, with the lowest forms relaxed in r²SCAN. The orientation and termination were chosen, and the interface was kept sharp.", "antisites": "The clean interface already has Ir on sites of the crystal's Al (1.3 to 1.4 Å from the plane). Sites here are named by their atoms in the clean cell. So a guest or vacancy in such an atom's place is really on the other sublattice, and its binding includes that antisite's removal, while the other element in its place restores the crystal's order."}, "doubts": ["Some of these results are doubtful; see the notes after them."], "in_the_perfect_crystal": [{"form": "interstitial", "r²SCAN": {"nearest_site_of_the_clean_cell_A": 1.65, "guest_to_neighbours_A": {"Al": [1.8, 1.8], "Ir": [2.01, 2.01]}, "guest_Voronoi_volume_A3": 9.0, "largest_move_of_the_host_A": 0.36, "guest_Bader_charge_e": -1.49}}], "at_the_interface": [{"form": "interstitial, 0.4 Å from the plane, towards the SiO2", "such_places_per_nm2": 0.79, "r²SCAN": {"nearest_site_of_the_clean_cell_A": 1.95, "guest_to_neighbours_A": {"Al": [1.79, 1.84, 1.86]}, "guest_Voronoi_volume_A3": 12.8, "largest_move_of_the_host_A": 1.67, "guest_Bader_charge_e": -1.75, "segregation_energy_eV": -4.02}}, {"form": "interstitial, 0.4 Å from the plane, towards the SiO2", "such_places_per_nm2": 0.79, "r²SCAN": {"nearest_site_of_the_clean_cell_A": 2.1, "guest_to_neighbours_A": {"Al": [1.87, 1.89, 2.01], "Ir": [2.25]}, "guest_Voronoi_volume_A3": 11.2, "largest_move_of_the_host_A": 0.44, "guest_Bader_charge_e": -1.59, "segregation_energy_eV": -3.87}}, {"form": "interstitial, on the plane", "such_places_per_nm2": 0.79, "r²SCAN": {"nearest_site_of_the_clean_cell_A": 1.87, "guest_to_neighbours_A": {"Al": [1.85, 1.94, 1.97], "Ir": [2.19]}, "guest_Voronoi_volume_A3": 14.3, "largest_move_of_the_host_A": 0.35, "guest_Bader_charge_e": -1.6, "segregation_energy_eV": -3.77}}, {"form": "interstitial, 0.5 Å from the plane, towards the SiO2", "such_places_per_nm2": 0.79, "r²SCAN": {"nearest_site_of_the_clean_cell_A": 1.8, "guest_to_neighbours_A": {"Al": [1.76, 1.78], "Ir": [2.13]}, "guest_Voronoi_volume_A3": 11.7, "largest_move_of_the_host_A": 0.67, "guest_Bader_charge_e": -1.49, "segregation_energy_eV": -3.73}}, {"form": "interstitial, 0.2 Å from the plane", "such_places_per_nm2": 0.79, "r²SCAN": {"nearest_site_of_the_clean_cell_A": 1.83, "guest_to_neighbours_A": {"Al": [1.85, 1.92, 1.95], "Ir": [2.18]}, "guest_Voronoi_volume_A3": 13.9, "largest_move_of_the_host_A": 0.35, "guest_Bader_charge_e": -1.61, "segregation_energy_eV": -3.71}}, {"form": "interstitial, on the plane", "such_places_per_nm2": 0.79, "r²SCAN": {"nearest_site_of_the_clean_cell_A": 1.86, "guest_to_neighbours_A": {"Al": [1.86, 1.92], "Ir": [2.15, 2.18]}, "guest_Voronoi_volume_A3": 13.7, "largest_move_of_the_host_A": 0.21, "guest_Bader_charge_e": -1.37, "segregation_energy_eV": -3.66}}], "lowest_form": {"segregation_energy_eV": {"r²SCAN": -4.02, "PBEsol": -3.61, "RPBE": -3.54}, "agreement": "The methods agree on the sign. In r²SCAN, PBEsol and RPBE the interface binds the guest. They span 0.48 eV, or 12% of the largest."}, "cohesion": {"method": "The cell is parted between its two materials by 13 Å of vacuum, with a dipole correction, and relaxed. The change in the work of separation is the guest's energy on the faces less that in its lowest form at the interface (Rice and Wang's measure), so a positive one strengthens it and a negative one embrittles it. This is ideal brittle parting, with no plasticity, and it matters only as far as the guest gathers there. r²SCAN relaxed 3 of the potential's forms on the faces. The two materials stay joined at the cell's second interface.", "lab_check": "This sort missed its lab check, of the sign of a guest's effect on adhesion. With the guest in the lowest form that counted on either face, r²SCAN (in some cases r²SCAN+rVV10) had the right sign in 12 of 13 cases where it lowers a measured adhesion, and in 6 of 11 where it raises one (3 of 11 before we found values on oxides' faces unsound, and stopped counting them). With the guest kept on the wire's face those were 9 of 13 and 9 of 11. Most of the measurements are loose, and a bare face can be far more reactive than a real one.", "doubts": ["The bare oxygen-rich face is far more reactive than a real one, and the lowest way of pairing its oxygens wasn't searched for.", "Some of these results are doubtful; see the notes after them."], "with_the_guest_on_the_face_of_the_wire": {"form": "added, 0.6 Å beyond the outermost plane of the face of IrAl", "r²SCAN": {"guest_to_neighbours_A": {"Al": [1.73, 1.73]}, "largest_move_of_the_host_A": 3.0, "guest_Bader_charge_e": -1.7, "change_in_work_function_eV": 0.17, "segregation_energy_eV": -5.85}, "change_in_work_of_separation_eV_per_guest": {"r²SCAN": -1.84, "PBEsol": -1.88, "RPBE": -1.95}, "at_this_coverage": {"r²SCAN": {"J_m2": -0.23, "percent_of_the_clean_work": -3.6}}, "agreement": "The methods agree on the sign. In r²SCAN, PBEsol and RPBE it lowers the work of this parting, which may not be the easiest. They span 0.11 eV, or 6% of the largest."}, "with_the_guest_on_the_face_of_the_other_material": "No value is given. That parting may be the easier one.", "notes_on_the_results": {"doubts": ["The clean IrAl parts more easily within itself, so this isn't where the joint would break, and its own atoms may also gain by staying on the other face.", "So its faces are metastable, and the value of a guest that disturbs them is unsure by up to about 1.8 eV."]}}, "structure": {"about": "The lowest form at the interface, relaxed in r²SCAN, in Å, from the guest outwards. The interface is normal to z.", "cell": [[0.0, 8.467, 0.0], [-14.968, 0.0, 0.0], [-0.551, -0.964, 24.381]], "atoms": "O 0.00 0.00 0.00; Al -1.05 1.43 0.21; Al 0.73 -1.68 0.13; Al 0.32 0.25 -1.81; O 1.63 -1.34 1.56; O -2.59 0.47 0.35; Si 2.40 0.03 1.81; O 1.50 1.28 2.32; Ir -1.30 -1.86 -2.19; O 3.13 0.55 0.40; O -1.03 2.77 1.29; Al -2.96 0.28 -1.51; Ir 1.71 -1.91 -2.13; Ir -1.25 2.32 -2.11; O -2.00 -0.75 2.66; O 0.10 -3.43 0.38; Ir 1.76 2.40 -2.06; Al 3.32 0.02 -1.46; Si -3.22 -0.15 1.76; Al 3.28 2.30 -0.08; Al 0.15 -4.02 -1.45; Si -1.46 -2.03 3.52; Ir -1.22 0.23 -4.15; O -1.37 -3.30 2.52; Si 1.24 2.43 3.44; O -0.01 -1.70 4.15; Ir 1.75 0.24 -4.16; Al 0.25 -1.89 -4.14; O 3.52 -0.29 2.94; Si -0.38 -4.30 1.72; O -4.28 -1.25 1.36; Al 0.26 2.35 -4.12; O 0.89 3.82 2.68; O -3.88 1.10 2.53; O 0.03 1.96 4.40; Ir -4.23 -1.86 -2.14; O 3.72 3.26 1.25; Ir -2.76 -4.02 -1.95; Al -2.75 -1.86 -4.18; Ir -4.32 2.36 -2.13; O 3.98 -2.86 2.35; Al -2.77 2.32 -4.12; Al 3.21 -3.96 -2.01; Si 3.80 -1.78 3.53; O -2.50 2.66 4.15; Ir 4.77 -1.93 -2.15; Al 3.25 -1.88 -4.16; O 2.58 -2.25 4.49; Ir 4.76 2.28 -2.08; O 2.58 2.68 4.30; Al 3.25 2.32 -4.09; Si 1.14 -2.14 5.20; Al -5.58 -1.41 0.22; Si -3.95 2.37 3.52; Si -1.36 2.18 5.20; O -2.47 -2.39 4.73; Ir -1.23 -4.01 -4.16; Ir -4.27 0.23 -4.15; Ir 1.74 -4.01 -4.21; Ir -5.88 0.21 -1.76; Al 0.26 0.22 -6.21; O -1.79 0.79 5.92; Al 5.98 -1.80 -0.02; Ir 4.77 0.22 -4.16; O -4.45 3.68 2.68; O 6.07 -1.20 1.57; O -5.55 -3.37 0.46; Si 4.77 -4.12 1.74; O 1.22 -1.06 6.40; Ir 6.42 0.24 -1.71; Ir -1.23 -1.90 -6.28; O 3.11 0.68 5.95; O -6.66 0.02 1.18; O 5.72 -3.61 0.46; Al -2.73 0.22 -6.20; Ir 1.75 -1.89 -6.28; Ir -1.23 2.34 -6.26; Al -6.63 1.53 0.18; Si 3.59 2.12 5.41; O 0.78 -3.57 5.87; Ir 1.76 2.32 -6.27; Al -5.56 -3.97 -1.32; O 6.35 1.20 2.59; O 5.16 -1.65 4.37; O -5.03 -1.95 4.47; Al 3.26 0.22 -6.20; Si -3.84 -2.16 5.53; O -4.96 1.98 4.74; Ir -4.23 -4.00 -4.15; O -6.50 2.83 1.32; O 5.06 1.98 4.79; O -1.21 3.30 6.34; Al -5.76 -1.89 -4.10; Si 2.13 0.08 7.08; Si -5.76 -4.30 1.82; O 5.72 3.73 2.90; Al 6.03 -4.15 -1.31; Si 7.08 -0.19 2.26; Al -5.76 2.36 -4.13; Ir 4.73 -4.02 -4.17; O -3.74 -0.85 6.48; Si 6.15 2.39 3.66; Si -2.70 0.21 7.12; Al 0.26 4.45 -6.25; Al 6.27 -1.91 -4.12; Ir -4.23 -1.90 -6.26; Ir -7.28 -2.09 -2.00; Al 6.24 2.35 -4.13; O -6.58 -3.27 2.77; O 1.17 1.21 7.70; Ir -4.23 2.34 -6.26; Ir -7.26 2.53 -2.07; Si -6.54 -2.21 3.98; O -7.15 -0.78 3.57; Ir 4.75 -1.91 -6.27; Al -2.73 4.45 -6.21; Si -0.21 -4.11 7.03; Ir 4.75 2.34 -6.26; O 3.59 3.12 6.70; O -1.02 -2.88 7.67; Al 3.25 4.45 -6.22; Ir -7.25 0.23 -4.21; O -4.20 -3.44 6.44; Ir -1.22 0.22 -8.35; Al -5.71 0.22 -6.22; O -1.82 -0.52 8.25; Si 6.03 -2.16 5.62; Ir 1.77 0.20 -8.35; Al 0.26 -1.90 -8.40; O -3.52 1.42 7.80; Si -6.36 2.19 5.50; Al 0.28 2.33 -8.39; Al 6.23 0.22 -6.22; O 3.04 -0.51 8.29; O 5.26 -3.40 6.28; Al -2.71 -1.89 -8.39; O 0.61 3.66 8.23; O -7.43 2.67 4.40; Al -2.72 2.33 -8.39; O 6.17 -0.94 6.67; Al 3.26 -1.90 -8.39; Si 0.83 2.21 8.92; Si -1.66 -2.01 8.86; Ir -7.24 -4.00 -4.16; O 3.34 -3.11 8.08; Al 3.25 2.33 -8.38; O -6.88 0.85 6.25; Ir -4.21 0.21 -8.33; O -7.48 -2.71 5.20; Si 4.37 -4.13 7.38; Ir -1.22 4.43 -8.36; Al -5.74 4.46 -6.20; Ir 4.75 0.22 -8.33; Ir 1.76 4.45 -8.36; O -6.23 3.33 6.62; Ir -7.22 -1.90 -6.28; Ir -7.22 2.33 -6.27; Si 3.27 -1.87 9.12; Al 6.26 4.45 -6.21; O -0.42 1.71 9.78; Si -5.31 -4.09 7.41; O 6.10 1.30 8.00; O -3.03 -2.64 9.35; Si 7.09 0.20 7.33; Si -4.17 2.15 9.08; Al -5.72 -1.89 -8.39; Ir -4.22 4.46 -8.34; Al -5.70 2.34 -8.36; O -0.70 -1.93 10.20; O -4.61 3.63 8.64; O 2.08 2.39 9.96; Al 0.31 0.21 -10.49; Ir 4.75 4.44 -8.33; Al 6.26 -1.90 -8.37; O 2.09 -2.12 10.20; O -6.32 -2.97 8.02; Ir -1.20 -1.91 -10.45; Al 6.25 2.34 -8.38; O 5.39 3.80 8.52; Ir -1.21 2.32 -10.48; Ir 1.77 -1.92 -10.48; Ir 1.77 2.33 -10.45; Al -2.69 0.18 -10.54; Al 3.28 0.22 -10.46; Ir -7.22 0.22 -8.33; O -7.00 -0.50 8.51; O -3.15 2.32 10.36; Si 5.85 2.40 9.14; O 4.65 -1.77 9.99; O -5.40 1.31 9.68; Ir -4.22 -1.87 -10.44; Si -6.59 -1.89 9.16; Al 0.28 4.43 -10.56; O 4.74 1.94 10.29; Ir -4.20 2.32 -10.45; Al -0.31 1.46 11.51; Ir 4.77 -1.90 -10.42; Al 2.97 1.45 11.18; Al -2.73 4.46 -10.42; Ir 4.76 2.33 -10.44; O -5.35 -1.94 10.26; Al 3.29 4.42 -10.47; Al -3.62 -2.68 10.97; Ir -7.21 4.45 -8.33; Al -5.72 0.23 -10.41; Al -0.23 -2.96 11.58; Ir -1.65 -0.69 11.89; Ir 1.36 -0.51 11.94; Al 6.28 0.19 -10.44; Al -3.23 1.24 11.78; Al 2.70 -2.83 11.74; Ir 1.35 3.53 11.90; O 7.21 2.55 10.02; Ir -1.91 3.68 11.95; Ir 4.27 -0.64 11.97; Al -5.69 4.43 -10.49; Al 5.67 -2.71 11.17; Ir -7.21 -1.91 -10.45; Ir -7.19 2.35 -10.40; Al -6.50 1.56 11.00; Ir -4.88 -0.59 11.95; Al 6.27 4.45 -10.41; O -7.71 -2.34 10.29; Al 5.70 1.40 11.83; Ir 4.32 3.71 11.96; Ir -4.69 3.68 11.96; Al -6.33 -2.88 11.70; Ir -7.71 -0.51 11.98; Ir 7.16 3.60 11.96"}, "notes_on_the_results": {"doubts": ["A form that counts at the interface moves three or more of the host's atoms by over 0.6 Å in this narrow cell, so its energy may depend on the coverage. ", "In r²SCAN, at the interface, the cell without the guest is magnetic, which may be an artefact."]}, "run_times": ["relaxations with the learned potential PET-MAD, which propose the guest's sites, 4 runs (128 to 228 atoms): 138 to 1,104 s each on 16 vCPUs (AMD EPYC, Intel Xeon).", "r²SCAN relaxation, 3 runs (128 to 129 atoms): 139 to 208 s each on 8 vCPUs (AMD EPYC).", "r²SCAN single point, with a search for lower electronic states, in the DFT code (128 atoms): 34 s on one H200.", "r²SCAN single point, with a search for lower electronic states, in the DFT code, 10 runs (129 to 433 atoms): 40 to 191 s each on one H100.", "PBEsol stresses of the perfect crystal, for its lattice, in the DFT code (2 atoms): 8 s on 16 vCPUs (AMD EPYC).", "PBEsol single point, with a search for lower electronic states, in the DFT code, 2 runs (128 to 129 atoms): 133 to 143 s each on 16 vCPUs (AMD EPYC).", "RPBE stresses of the perfect crystal, for its lattice, in the DFT code (2 atoms): 8 s on 16 vCPUs (AMD EPYC).", "RPBE single point, with a search for lower electronic states, in the DFT code (129 atoms): 92 s on 16 vCPUs (AMD EPYC).", "RPBE single point, with a search for lower electronic states, in the DFT code (128 atoms): 27 s on one H200.", "r²SCAN relaxation, 12 runs (228 to 433 atoms): 18 to 31 s each on one H100.", "r²SCAN relaxation, 11 runs (228 to 229 atoms): 285 to 1,594 s each on 16 vCPUs (AMD EPYC, Intel Xeon).", "r²SCAN single point, with a search for lower electronic states, in the DFT code, 4 runs (229 atoms): 875 to 1,708 s each on 32 vCPUs (AMD EPYC, Intel Xeon).", "PBEsol single point, with a search for lower electronic states, in the DFT code, 5 runs (228 to 229 atoms): 31 to 43 s each on one H100.", "RPBE single point, with a search for lower electronic states, in the DFT code, 5 runs (228 to 229 atoms): 33 to 60 s each on one H100.", "r²SCAN single point, with a search for lower electronic states, in the DFT code (128 atoms): 322 s on 16 vCPUs (AMD EPYC)."]}